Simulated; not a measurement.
{"formula": "LuBiO3", "space_group": "C2/c", "property": "point defect", "of": {"defect": "Co on Lu's site", "site": ["Lu", "4c", 0.25, 0.25, 0]}, "method": {"name": "r²SCAN supercell at one k-point, searched from several starting structures in PBEsol, corrected for its size, and set against HSE06's band edges", "program": "VASP 6.6.1, with our DFT code for the band edges and the permittivity, and pydefect 0.10.1 for the correction", "known_error": "Twenty-nine levels of Ti to Cu, nearly all in tetrahedral semiconductors, were 0.2 eV from measured ones on average, but both in gaps of over 3.5 eV were 0.8 too high; formation energies were 0.5 eV off for Schottky and Frenkel pairs, nearly all in halides, and a like calculation of neutral oxygen vacancies was 0.8 eV off."}, "notes": ["The band edges are HSE06's, by our DFT code, 4.1 eV apart. Aligned by the mean electrostatic potential, HSE06's valence-band top lies 0.59 eV below r²SCAN's, and its conduction-band bottom 0.20 eV above r²SCAN's, whose gap is 3.32 eV with the supercell's settings. These values leave out spin–orbit coupling, which narrows the ground state's gap by 0.31 eV. Unless it is said below, a deep level stays put while those edges move, so its depth changes by that edge's shift.", "The remaining notes are on the crystal's structure and ground state.", "With spin–orbit coupling a gap in r²SCAN is usually too narrow, so it needn't be nearer the real one than the gap without."], "caution": "Some of these results are doubtful; see the notes after them.", "structure": {"cell": {"a": 10.25, "b": 6.096, "c": 10.459, "beta": 108.45}, "sites": [["Lu", "4c", 0.25, 0.25, 0], ["Lu", "4e", 0, 0.2497, 0.25], ["Bi", "8f", 0.1362, 0.1689, 0.6347], ["O", "8f", 0.0774, 0.1713, 0.0792], ["O", "8f", 0.1489, 0.0356, 0.8274], ["O", "8f", 0.1673, 0.4593, 0.368]], "relaxed_in": "r²SCAN", "starting_structure": "a calculated one from the Alexandria database"}, "values": {"stable_charges": null, "transition_levels": null, "formation_energy_with_fermi_level_at_valence_band_top_eV": null, "formation_energy_with_fermi_level_in_mid_gap_eV": null}, "ground_state": {"method": "r²SCAN", "program": "our DFT code", "energy_above_hull_meV_per_atom": 31, "magnetic_order": "none"}, "notes_on_the_results": {"notes": ["Charges from +4 to −2 were calculated, in a supercell of 60 atoms whose images lie 10.3 Å apart. There, at one mean-value k-point, away from Γ, VASP relaxed 37 defect structures with PBEsol, and then, with r²SCAN, the best at each charge that the defect held. A relaxation stops, often at its first step in the second functional, once it is predicted to gain under 4 meV more in the first or 8 meV in the second, and that gain is counted. One that runs out of steps may have up to 50 meV left. The size correction (after Kumagai and Oba) uses a static permittivity of 14 to 41 by axis. Of two sites it is on the one that is lowest at a charge of 0, by 0.21 eV in PBEsol. Its other charges were started only there, and on another site its levels may differ.", "The defect's levels aren't settled, since at a charge of +4 the whole cell rearranged. Started from the same rearrangement, the perfect supercell gains nothing that matters in PBEsol, so the rearrangement is the defect's own, and reaches too far for this cell.", "The study goes on without counting those runs of the defect, so none of the numbers below is settled. As the Fermi level rises through the gap, the defect's charge goes from +4 to +2, then +1, then 0, then −1. (+4/+2) lies 0.66 eV above the valence-band top and 3.44 eV below the conduction-band bottom. It takes more than one electron at once (negative U), and there the charge +3 lies 0.65 eV higher. (+2/+1) lies 0.83 eV above the valence-band top and 3.27 eV below the conduction-band bottom. (+1/0) lies 1.27 eV above the valence-band top and 2.83 eV below the conduction-band bottom. (0/−1) lies 2.01 eV above the valence-band top and 2.09 eV below the conduction-band bottom.", "At a charge of 0, with four unpaired electrons and 78% of the atoms' spin on one Co, it has 6 O at 1.95 to 2.15 Å, where Lu had 6 O at 2.20 to 2.24 Å. At a charge of −1, with three unpaired electrons and 91% of the atoms' spin on one Co, it has 6 O at 2.12 to 2.22 Å, where Lu had 6 O at 2.20 to 2.24 Å. At a charge of +1, with one unpaired electron and 74% of the atoms' spin on one Co, it has 6 O at 1.88 to 2.00 Å, where Lu had 6 O at 2.20 to 2.24 Å. At a charge of +2, with two unpaired electrons and 59% of the atoms' spin on one Co, it has 6 O at 1.82 to 1.98 Å, where Lu had 6 O at 2.20 to 2.24 Å. At a charge of +4, it has 6 O at 1.93 to 2.00 Å, where Lu had 6 O at 2.20 to 2.24 Å, and 2 O atoms have moved 0.8 to 0.9 Å towards the defect's site.", "Formation energy, not settled: 1.07 eV with the Fermi level in mid-gap (−2.31 eV at the valence-band top and −0.98 eV at the conduction-band bottom), under the conditions of growth that favour the defect most, with chemical potentials, counted from the elements at 0 K, of −1.72 eV for Co and −8.00 eV for Lu, in equilibrium with O₂ gas at 1000 K and 1 bar, solid Lu₂O₃ from the Materials Project and solid Co₃O₄ from the Materials Project. Where the energy is below zero, the defect would form until it had moved the Fermi level. These energies put the crystal 31 meV per atom above its competing phases of other formulas, so it is taken as level with them, which narrows the chemical potentials' range or fixes them.", "At a charge of 0 the defect can capture an electron from the conduction-band bottom, which frees 2.09 eV. Its luminescence isn't settled, since its levels aren't, so these numbers are only for information. The atoms then move, by 2.9 amu^½ Å in mass-weighted distance, and give 0.88 eV to phonons, so the emission peaks at 1.21 eV. Of that relaxation, 0.35 eV is the correction for the cell's size, mostly for the ions' polarisation beyond it. The motion and its forces are only those within the cell. By the forces that set off that motion, the phonons' mean energy is 55 meV, and so the Huang–Rhys factor is 16. That makes the band 0.52 eV wide at half its height in the cold, and 0.59 eV at 300 K. The two states' parabolas cross 0.41 eV up, which is the classical barrier to capture without light. Any error in HSE06's gap passes into these energies.", "At a charge of +4 at least one starting structure didn't settle, or rearranged the whole cell, and is left out. Where Co has a partly filled d or f shell, its levels are less sure, since r²SCAN misplaces such a shell. The spin isn't settled, since with three unpaired electrons the charge of +1 lies only about 0.08 eV higher than with one; and with no unpaired electrons the charge of 0 lies only about 0.14 eV higher than with four.", "These further numbers aren't settled. Another state at a charge of +4 isn't counted, since the whole cell rearranged. If it is counted, then by r²SCAN's own states, at +4, +3, +2, +1, 0, −1 and −2, the uncounted state at a charge of +4 misses being stable by 0.13 eV.", "No charge more positive than +4 was calculated, though it may reach one, so a level may be missing, and the formation energy too high. An electron that might trap itself beside it wasn't sought. Only the nearest neighbours are listed, so longer bonds may be left out.", "The remaining notes are on the crystal's structure and ground state.", "The crystal's relaxation began in space group Cc with 20 atoms in the primitive cell, and ended within 0.03 Å of the higher symmetry of space group C2/c.", "Without spin–orbit coupling, a wide gap in r²SCAN of an oxide of Bi is typically within about 10% of the measured edge of absorption."]}, "run_times": {"this_property": ["Our DFT code, r²SCAN single point (20 atoms, 32 k-points): 19 s on 4 vCPUs (Intel Xeon).", "Our DFT code, r²SCAN single point (20 atoms, 120 k-points): 14 s on 16 vCPUs (AMD EPYC).", "Our DFT code, HSE06 single point with band energies (20 atoms, 18 k-points, bands at 4 k-points): 99 s on 16 vCPUs (AMD EPYC).", "Our DFT code, r²SCAN single point with band energies (20 atoms, 64 k-points, bands at 4 k-points): 33 s on 4 vCPUs (Intel Xeon).", "Our DFT code, r²SCAN DFPT Γ-point phonons, permittivity and Born charges with their ground state (20 atoms, 32 k-points, further k-points of its own for the field's response): 71 s on 16 vCPUs (AMD EPYC).", "Our DFT code, r²SCAN DFPT Γ-point phonons with their ground state (20 atoms, 108 k-points): 2.6 min on 16 vCPUs (AMD EPYC).", "pydefect, finite-size charge corrections, 46 runs: 2 to 4 s each on 4 vCPUs, summing to 1.7 min.", "Its runs, timed or not, include those on the perfect crystal, and any on an element, but not those behind its hull of competing phases."]}}